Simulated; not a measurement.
{"formula": "CaV2O6", "space_group": "C2/m", "property": "point defect", "of": {"defect": "interstitial V"}, "method": {"name": "HSE06 supercell at one k-point, with the atoms held where r²SCAN left them after a search in PBEsol, and corrected for its size", "program": "VASP 6.6.1, with our DFT code for the band gap and the permittivities, and pydefect 0.10.1 for the correction"}, "notes": ["Charges from +5 to −1 were calculated, in a supercell of 54 atoms whose images lie 9.5 Å apart. There, at one mean-value k-point, away from Γ, VASP relaxed 35 defect structures with PBEsol, and then, with r²SCAN, the best at each charge that the defect held. A relaxation stops, often at its first step in the second functional, once it is predicted to gain under 4 meV more in the first or 8 meV in the second, and that gain is counted. One that runs out of steps may have up to 50 meV left. The size correction (after Kumagai and Oba) uses a static permittivity of 7.4 to 17.5 by axis.", "Only its likeliest places were calculated, so a lower one may have been missed. Only the nearest neighbours are listed, so longer bonds may be left out.", "In such a compound of V, HSE06's gap may be too wide as well as too narrow, and the levels' depths err with it.", "The remaining notes are on the crystal's structure and ground state.", "A crystal with this formula and space group has been made, but this one began from another, predicted structure, and needn't have the same arrangement of atoms.", "In our tests on thirteen oxides of pentavalent V, the gap in r²SCAN was from 13% narrower than the measured one to 30% wider, and more often wider."], "caution": "Some of these results are doubtful; see the notes after them.", "values": {"host_band_gap_eV": 4.51, "stable_charges": null, "transition_levels": [{"charges": "+5/+4", "above_valence_band_eV": null, "below_conduction_band_eV": null}, {"charges": "+4/+3", "above_valence_band_eV": null, "below_conduction_band_eV": null}, {"charges": "+3/+1", "above_valence_band_eV": null, "below_conduction_band_eV": null}, {"charges": "+1/0", "above_valence_band_eV": null, "below_conduction_band_eV": null}, {"charges": "0/-1", "above_valence_band_eV": null, "below_conduction_band_eV": null}]}, "structure": {"cell": {"a": 10.111, "b": 3.636, "c": 7.131, "beta": 103.51}, "sites": [["Ca", "2a", 0, 0, 0], ["V", "4i", 0.2362, 0, 0.6712], ["O", "4i", 0.0901, 0, 0.7282], ["O", "4i", 0.246, 0, 0.3964], ["O", "4i", 0.36, 0, 0.874]], "relaxed_in": "r²SCAN", "starting_structure": "a calculated one from the Alexandria database"}, "ground_state": {"method": "r²SCAN", "program": "our DFT code", "energy_above_hull_meV_per_atom": 0, "magnetic_order": "none"}, "notes_on_the_results": {"notes": ["VASP then ran HSE06 on seven of the defect's structures and on the perfect cell, with the atoms held. Those are the states that were stable in r²SCAN or might become so, with any other spin that lay lowest in PBEsol but that neither of the two could hold, and the hybrid hasn't tested any other charge. The valence-band top is the perfect cell's highest level, moved by r²SCAN's step from its k-point to the true top, and the gap of 4.5 eV is HSE06's by our DFT code.", "As the Fermi level rises through the gap, the defect's charge seems to go from +5 to +4, then +3, then +1, then 0, then −1. (+5/+4) isn't settled, and came out 0.81 eV above the valence-band top and 3.70 eV below the conduction-band bottom. (+4/+3) isn't settled, and came out 1.87 eV above the valence-band top and 2.64 eV below the conduction-band bottom. (+3/+1) isn't settled, and came out 2.31 eV above the valence-band top and 2.20 eV below the conduction-band bottom. It takes more than one electron at once, but there the charge +2 lies 0.05 eV higher, so near that a negative U isn't shown. (+1/0) isn't settled, and came out 2.91 eV above the valence-band top and 1.60 eV below the conduction-band bottom. (0/−1) isn't settled, and came out 2.93 eV above the valence-band top and 1.58 eV below the conduction-band bottom.", "Counting from the valence-band top, the study from r²SCAN's energies, in the same gap, has (+5/+4) at 1.19 eV; (+4/+3) at 1.85 eV; (+3/+2) at 2.29 eV; (+2/+1) at 2.57 eV; (+1/0) at 3.19 eV; (0/−1) at 4.08 eV.", "At a charge of +3, with two unpaired electrons and 82% of the atoms' spin on two V, it has 5 O at 1.74 to 1.93 Å. At a charge of +4, with one unpaired electron and 82% of the atoms' spin on one V, it has 5 O at 1.72 to 1.91 Å. At a charge of +1, with four unpaired electrons and 82% of the atoms' spin on three V, it has 6 O at 2.01 to 2.10 Å. At a charge of +5, it has 5 O at 1.72 to 1.93 Å. At a charge of 0, with five unpaired electrons and 86% of the atoms' spin on four V, it has 6 O at 2.01 to 2.11 Å.", "At a charge of +2, HSE06 leaves a force of 3.4 eV/Å, net of any in the perfect cell, on an atom of a localised state that misses being stable by 0.05 eV, so that state might gain up to some tenths of an eV by relaxing.", "Where V has a partly filled d or f shell, its levels are less sure, since its structures and spins come from semilocal functionals, and a hybrid too can misplace such a shell. At a charge of −1 the host's own atoms have taken moments in the hybrid, which the runs without spin lack. That can make it far too stable, so these levels and energies can't be trusted. At a charge of +5 the correction for the cell's size is 4.6 eV. It takes the charge as a point, and hasn't been tested here at so high a charge, so what rests on that state is less sure than usual.", "In r²SCAN another spin lay about as low at a charge of +2. The hybrid may not have been run with that spin, so such a charge may be more stable than it seems here."], "on_the_method": {"known_error": "This sort of defect wasn't checked systematically, but donors' levels deeper than 0.1 eV were 0.3 eV from measured ones on average, and anion vacancies' 0.5 eV."}}, "run_times": {"this_property": ["Our DFT code, r²SCAN single point (9 atoms, 100 k-points): 7 s on 4 vCPUs (AMD EPYC).", "Our DFT code, HSE06 single point with band energies (9 atoms, 50 k-points, bands at 4 k-points): 43 s on 16 vCPUs (AMD EPYC).", "Our DFT code, r²SCAN single point with band energies (9 atoms, 162 k-points, bands at 4 k-points): 7 s on 4 vCPUs (AMD EPYC).", "Our DFT code, r²SCAN DFPT Γ-point phonons, permittivity and Born charges with their ground state (9 atoms, 100 k-points, further k-points of its own for the field's response): 17 s on 16 vCPUs (AMD EPYC).", "pydefect, finite-size charge corrections, 45 runs: 2 to 4 s each on 4 vCPUs, summing to 1.8 min.", "Its runs, timed or not, include those on the perfect crystal, and the semilocal search for the defect's structures."]}}